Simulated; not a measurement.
{"formula": "C5H5CuN4", "space_group": "Pca2_1", "property": "Bader charges", "method": {"name": "r²SCAN+rVV10, with Bader's analysis of the density", "program": "our DFT code", "known_error": "In our tests on over 100 crystals, our DFT code's and VASP's mean charges of an element differed by 0.01 e in the median, and by about 0.3 e at most, in perchlorates, where our DFT code's match a calculation with all the electrons."}, "notes": ["Sites are numbered by element in the order of the structure's list, and are given only where an element's atoms differ by 0.05 e or more.", "A Bader charge is not an oxidation state: in a salt it's usually smaller, and in an alloy it also counts how the atoms share the space.", "Our own script averages the atoms' charges, and gives any maximum of the density on a bond between two like atoms of a non-metal or metalloid to those atoms.", "The remaining notes are on the crystal's structure and ground state.", "The gap in r²SCAN+rVV10 is typically 20 to 30% too narrow, by our tests."], "caution": "The crystal's structure or ground state is in some doubt; see the notes after the results.", "structure": {"cell": {"a": 11.292, "b": 6.812, "c": 7.896}, "sites": [["Cu", "4a", 0.0115, 0.2145, 0], ["C", "4a", -0.0002, 0.9804, 0.3361], ["C", "4a", 0.1308, 0.4155, 0.5503], ["C", "4a", 0.166, 0.5608, 0.9319], ["C", "4a", 0.2307, 0.6675, 0.4233], ["C", "4a", 0.2361, 0.3033, 0.556], ["N", "4a", 0.0034, 0.0989, 0.2284], ["N", "4a", 0.1281, 0.5946, 0.4855], ["N", "4a", 0.1609, 0.3795, 0.9986], ["N", "4a", 0.2358, 0.1198, 0.6168], ["H", "4a", 0.0498, 0.3554, 0.6032], ["H", "4a", 0.0843, 0.622, 0.883], ["H", "4a", 0.1605, 0.0613, 0.6644], ["H", "4a", 0.1855, 0.054, 0.139], ["H", "4a", 0.2285, 0.814, 0.3707]], "relaxed_in": "r²SCAN+rVV10", "starting_structure": "a measured one from the Crystallography Open Database"}, "values": {"mean_charges_e": {"Cu": 0.78, "C": 0.69, "N": -1.36, "H": 0.24}, "charges_of_unlike_sites_e": {"C1": 0.73, "C2": 0.6, "C3": 0.51, "C4": 0.49, "C5": 1.12, "N1": -1.53, "N2": -1.31, "N3": -1.3, "N4": -1.31, "H1": 0.09, "H2": 0.11, "H3": 0.48, "H4": 0.47, "H5": 0.08}, "mean_basin_volumes_Å3": {"Cu": 13.0, "C": 10.1, "N": 15.8, "H": 4.9}}, "ground_state": {"method": "r²SCAN+rVV10", "program": "our DFT code", "energy_above_hull_meV_per_atom": 196, "magnetic_order": "none"}, "notes_on_the_results": {"notes": ["The remaining notes are on the crystal's structure and ground state.", "Its volume ends 7% smaller than in the measured structure from which it began."]}, "run_times": {"this_property": ["Our DFT code, r²SCAN+rVV10 single point with Bader charges (60 atoms, 72 k-points): 50 s on 16 vCPUs (AMD EPYC)."]}}